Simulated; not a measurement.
{"step": "CH3C(CH3)NH* → CH3C(CH2)NH* + H*", "face": "HfN(100)", "about": "Part of a network of reactions for the thermal atomic layer deposition of HfN on itself. The slab was cut from the crystal at rev-vdW-DF2's lattice (a = 4.529 Å), and is 6.9 Å thick, with its lowest 50% of atoms held and Hf and N outermost. In rev-vdW-DF2 it had the lowest surface energy of 6 endings with the film's own formula, of 6 low-index faces that aren't polar, each in its smallest cell. In rev-vdW-DF2's tests of this slab with Cl, CO and an adatom, a finer k-mesh than the energies' moved an energy of adsorption by up to 0.02 eV (1.1%), a wider cell (where the site was the same) by 0.01 eV (0.6%), and more held layers by 0.07 eV (3.0%), where the percentages are of those energies' mean size. Its low work function can bring the program's warning of density in the vacuum, but 7.5 Å more vacuum moved the energies of NH₃, NH₂ and Br by at most 0.001 eV (0.1% of their binding). Vibrations are taken on a rigid slab, so by the reduced mass the stretch of a bond to one of its N, other than H's, can be a quarter or more too low.", "method": "Plane-wave PAW DFT in our DFT code. rev-vdW-DF2 made the structures and vibrations, from starts that learned potentials proposed, and r²SCAN+rVV10, optB88-vdW and RPBE are single points on those structures. optB88-vdW is close kin to rev-vdW-DF2, so their agreement shows little, and RPBE has no dispersion, so it binds large fragments too weakly. A star marks what is adsorbed. Each fragment is alone in its cell on a clean face, where a film that grows is crowded and rough. Energies are electronic, with no zero-point energy unless they say so. The slab is Hf40N40, with its lowest 40 atoms held, in a cell of 1.03 nm² by 25 Å, with a dipole correction. Its k-mesh is 2×2 shifted for structures and 3×3 for energies, which are extrapolated from a Gaussian smearing of 0.2 eV. Each energy had a search for lower electronic states. rev-vdW-DF2's also tested for a magnet, and the other methods have spin only where it found one. Wavenumbers are with the slab held still, so by the reduced mass the stretch of a bond to one of its atoms is too low, by up to about half where that atom is much the lighter. Reactants and products are each at their lowest found, and apart, from runs that aren't among those timed here. Free molecules and solids were relaxed in rev-vdW-DF2 too, in cells and meshes of their own, and each method has one cutoff for them and the slab. Atoms count as bonded within 1.22 times the sum of their covalent radii plus 0.1 Å, and hollows of different stacking aren't told apart.", "search": "The learned potential PET-MAD began 18 scans and 40 guesses with the bonds half made, and refined the lowest, which it also tried at 24 other places. Another learned potential climbed from 32 copies of the lowest tops. A second search began from a low pose of CH3C(CH3)NH* that DFT had relaxed, and DFT also tried pulling that apart. DFT tried 4 of the lowest paths, and a lower one may exist. Moves between sites and conformers are taken to be faster than the step. One calculator jumped between all these structures, which is the likely cause of any warning on its trajectory's energy.", "known_errors": ["Against 15 barriers of small molecules on Ru, Rh, Ir and NiAl, derived from measurements (three are those of functionals that match molecular beams, one of them RPBE), the mean absolute error was 0.41 eV (46% of the mean size) in rev-vdW-DF2, 0.50 (55%) in r²SCAN+rVV10, 0.35 (39%) in optB88-vdW and 0.16 (18%) in RPBE. On average rev-vdW-DF2 put the 7 from the gas 0.56 eV (77%) too low, the 5 splittings on the surface 0.29 eV (31%) too low and the 3 recombinations 0.28 eV (22%) too high. In rev-vdW-DF2, 29 differences between them of over 0.2 eV (0.87 on average) were 58% off, and 86% had the right sign. So rev-vdW-DF2 missed our pass mark (0.2 eV and 25%, with differences under 50% off and 85% right in sign). RPBE met it. Trends between faces are barely tested. No measured case had a halogen, a precursor or a large ligand, or was on Mo or a silicide.", "A random 162 steps were searched again on PET-MAD alone, about three times as hard and from another seed. In rev-vdW-DF2 its top was over 0.1 eV lower (about 14% of a typical barrier) in 24, and that much higher in 11. Only 10 of the lower ones were converged saddles that lead to the products, and those were at most 0.5 eV lower.", "As a test of the program alone, VASP made r²SCAN+rVV10 single points on the same structures for 1099 steps of smaller fragments without spin. Its barriers differed from our DFT code's by a mean 0.004 eV (0.6% of their mean size), and by at most 0.03."], "outcome": "The top is a saddle that was converged on DFT's forces, with a negative curvature along its mode. DFT relaxations from its two sides gave the structures before and after it. Those could stop at 0.05 eV/Å, so either may be a shelf and no true minimum.", "top_above_the_reactants_eV": {"rev-vdW-DF2": 1.0, "r²SCAN+rVV10": 1.19, "optB88-vdW": 1.03, "RPBE": 0.87, "range": "0.32 eV, 31% of their mean size (0.19 eV without RPBE)"}, "top_above_the_free_molecule_eV": {"rev-vdW-DF2": -0.78, "r²SCAN+rVV10": -1.04, "optB88-vdW": -0.96, "RPBE": 0.01, "range": "1.05 eV, 151% of their mean size (0.26 eV without RPBE)", "signs": "too near zero to tell"}, "reaction_energy_eV": {"rev-vdW-DF2": -0.44, "r²SCAN+rVV10": -0.5, "optB88-vdW": -0.48, "RPBE": -0.5, "range": "0.06 eV, 12% of their mean size (0.06 eV without RPBE)", "signs": "agree"}, "rates": {"about": "By transition-state theory, at kT/h over the highest in free energy of the top and the two sides, with no tunnelling, diffusion or count of equivalent paths. Where two fragments meet, a constant is per site, and is to be multiplied by both coverages. The adsorbate's atoms vibrate harmonically on a rigid slab, with imaginary modes and those under 50 cm⁻¹ raised to that, which understates the entropy of what is loosely bound.", "°C": [200, 300, 400], "forward": {"rev-vdW-DF2_zero_point_change_to_the_top_eV": -0.12, "rev-vdW-DF2_prefactor_over_the_top_at_300_°C_per_s": "3.0e+13", "log10_rate_constant_per_s": {"rev-vdW-DF2": [4.1, 5.8, 7.0], "r²SCAN+rVV10": [2.0, 4.1, 5.5], "optB88-vdW": [3.7, 5.5, 6.8], "RPBE": [5.5, 7.0, 8.0], "range": [3.5, 2.9, 2.5], "range_without_RPBE": [2.1, 1.7, 1.5]}}, "backward": {"rev-vdW-DF2_zero_point_change_to_the_top_eV": -0.03, "rev-vdW-DF2_prefactor_over_the_top_at_300_°C_per_s": "4.7e+12", "log10_rate_constant_per_s": {"rev-vdW-DF2": [-2.3, 0.3, 2.2], "r²SCAN+rVV10": [-5.1, -2.0, 0.2], "optB88-vdW": [-3.1, -0.3, 1.6], "RPBE": [-1.6, 0.9, 2.7], "range": [3.5, 2.9, 2.5], "range_without_RPBE": [2.8, 2.3, 2.0]}}, "from_the_gas": {"about": "Of an ideal gas that is trapped at every collision, and then either leaves or takes this step, on 15 sites a nm².", "collisions_per_site_and_s_at_10_Pa": [11000.0, 9700.0, 9000.0], "log10_chance_per_collision": {"rev-vdW-DF2": [0.0, 0.0, 0.0], "r²SCAN+rVV10": [0.0, 0.0, 0.0], "optB88-vdW": [0.0, 0.0, 0.0], "RPBE": [-3.5, -3.6, -3.6], "range": [3.5, 3.6, 3.6], "range_without_RPBE": [0.0, 0.0, 0.0]}}}, "in_rev-vdW-DF2": {"apart": {"CH3C(CH3)NH*": "C to 1 Hf; N to 1 Hf", "CH3C(CH2)NH*": "C to 1 Hf; N to 1 Hf", "H*": "H to 1 Hf"}, "along_the_path": {"before": {"eV_against_the_top_on_the_structures_mesh": -0.53, "parting_C6–H9_Å": 1.12, "bonded": "N to 1 Hf"}, "top": {"eV_against_the_top_on_the_structures_mesh": 0.0, "parting_C6–H9_Å": 1.59, "bonded": "H to 1 Hf; N to 1 Hf"}, "after": {"eV_against_the_top_on_the_structures_mesh": -1.44, "parting_C6–H9_Å": 4.11, "bonded": "C to 1 Hf; H to 1 Hf; N to 1 Hf"}}, "at_the_top": {"bonds_to_the_slab_Å": {"H9–Hf(s)": [2.05], "N10–Hf(s)": [2.16]}, "own_bonds_Å": {"C1–C5": 1.5, "C5–C6": 1.4, "C5–N10": 1.37}, "bader_charge_e": -0.84, "bader_charges_e": {"C1": 0.02, "C5": 0.43, "C6": -0.04, "N10": -1.23}, "work_function_eV": {"clean": 2.87, "with_it": 3.11}, "d_band_centre_of_the_bonded_atoms_when_clean_eV": 1.44, "largest_move_of_a_slab_atom_Å": 0.23, "wavenumbers_cm-1": "974i 47 79 118 134 174 205 297 423 447 525 591 670 719 850 951 996 998 1061 1140 1218 1333 1346 1373 1419 1428 1518 2821 2946 3020 3035 3125 3361", "structure_Å": "C1 0.00 0.00 4.10; H2 1.02 0.06 4.52; H3 -0.72 -0.05 4.93; H4 -0.05 -0.96 3.54; C5 -0.28 1.15 3.17; C6 -1.56 1.71 3.11; H7 -1.66 2.68 2.62; H8 -2.24 1.53 3.95; H9 -2.50 1.02 2.04; N10 0.65 1.42 2.20; H11 1.56 1.03 2.45; Hf(s) -2.60 0.75 0.01; Hf(s) 0.44 1.79 0.08"}}, "notes": ["No barrier was sought between the gas and its adsorbed state."], "run_times": ["a search for a fragment's poses with the learned potential PET-MAD (91 atoms): 610 s on 16 vCPUs (Intel Xeon).", "a search for a step's saddles with the learned potential PET-MAD, 2 runs (91 atoms): 1,149 to 1,372 s each on 16 vCPUs (AMD EPYC, Intel Xeon).", "rev-vdW-DF2 search for a saddle and its ends in our DFT code, with the learned potential PET-MAD choosing the steps, 4 runs (91 atoms): 1,611 to 3,853 s each on 16 vCPUs (AMD EPYC, Intel Xeon).", "rev-vdW-DF2 relaxation of a slab in our DFT code (80 atoms): 41 s on 16 vCPUs (AMD EPYC).", "rev-vdW-DF2 single point on a slab in our DFT code, with a search for lower electronic states, 3 runs (80 to 91 atoms): 50 to 641 s each on 16 vCPUs (AMD EPYC, Intel Xeon).", "r²SCAN+rVV10 single point on a slab in our DFT code, with a search for lower electronic states, 2 runs (80 to 91 atoms): 185 to 443 s each on 16 vCPUs (AMD EPYC, Intel Xeon).", "optB88-vdW single point on a slab in our DFT code, with a search for lower electronic states, 2 runs (80 to 91 atoms): 68 to 103 s each on 16 vCPUs (AMD EPYC).", "RPBE single point on a slab in our DFT code, with a search for lower electronic states, 2 runs (80 to 91 atoms): 60 to 66 s each on 16 vCPUs (AMD EPYC).", "searches for saddles and their ends with a learned potential, and not DFT (91 atoms): 34 s on one shared H100.", "rev-vdW-DF2 force constants of an adsorbate by finite differences in our DFT code, 2 runs (91 atoms): 716 to 766 s each on 16 vCPUs (AMD EPYC)."]}